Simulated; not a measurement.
{"formula": "Sc5MgGa3", "space_group": "P6_3/mcm", "property": "relaxed structure and formation energy", "method": {"name": "r²SCAN", "program": "dft", "known_error": "On alloys and other crystals with few anions or none in our tests, it missed measured formation enthalpies by 0.05 eV per atom and volumes by 1.5% on average. Its competing phases and elements may have used any of our builds. Put on one zero, their energies agreed within 0.13 meV per atom in nine of ten, but about one magnetic run in fifty ended in another state."}, "notes": ["A learned potential took the relaxation's first steps, and DFT finished it. No distortion of lower symmetry was looked for, except any that an order of spins or orbitals brings, so the crystal may be unstable against one.", "The hull is built from a list of measured and predicted phases of these elements, in the same method. Most of those were relaxed by a learned potential and then loosely by DFT, which in a few left the potential's cell as it was.", "In our tests the cohesive energies of 22 transition metals missed by 0.4 eV per atom on average, and a compound carries its elements' errors in proportion.", "The states at the Fermi level are averaged over about 0.1 eV.", "A label such as Sc1 counts that element's sites, in the structure's order.", "The formation energy is relative to hcp Sc (ferromagnetic in r²SCAN, unlike the real metal; the moments lower that metal by about 40 meV per Sc atom), hcp Mg and α-Ga.", "Our list of phases has no other structure of this formula, so none was compared."], "caution": "Some of these results are doubtful; see the notes after them.", "values": {"formation_energy_eV_per_atom": -0.535, "energy_above_hull_meV_per_atom": 7, "cohesive_energy_eV_per_atom": 3.91, "band_gap_eV": 0.0, "states_at_fermi_level_per_eV_per_atom": 0.54, "unenhanced_sommerfeld_coefficient_mJ_per_K2_per_mol_of_atoms": 1.26, "density_g_per_cm3": 4.22, "volume_Å3_per_atom": 20.03, "magnetic_order": "antiferromagnetic", "kind_of_order_is_decided_in_this_method": false, "net_moment_μB_per_formula_unit": 0.0, "dimensions_of_bonding": 3, "is_polar": false, "nearest_neighbours_Å": {"Sc–Ga": 2.78, "Mg–Mg": 3.01, "Sc–Sc": 3.01}, "neighbours": {"Sc1": "8 Sc (2 at 3.01 and 6 at 3.21 Å) and 6 Ga at 3.10 Å", "Sc2": "5 Ga (3 at 2.78 and 2 at 3.02 Å), 2 Mg at 3.04 Å and 4 Sc at 3.21 Å", "Mg": "2 Mg at 3.01 Å, 6 Sc at 3.04 Å and 6 Ga at 3.27 Å", "Ga": "9 Sc (3 at 2.78, 2 at 3.02 and 4 at 3.10 Å) and 2 Mg at 3.27 Å"}, "shortest_distances_of_other_pairs_Å": {"Ga–Ga": 3.93}, "lowest_mixture_of_other_formulas": [{"formula": "Sc3Ga2", "space_group": "I4/mcm", "share_of_atoms": 0.833, "formation_energy_eV_per_atom": -0.643, "structure_is_from": "the Materials Project"}, {"formula": "ScMg3", "space_group": "P6_3/mmc", "share_of_atoms": 0.111, "formation_energy_eV_per_atom": -0.033, "structure_is_from": "the Materials Project"}, {"formula": "ScMg", "space_group": "Pm-3m", "share_of_atoms": 0.056, "formation_energy_eV_per_atom": -0.039, "structure_is_from": "the Materials Project"}], "energy_above_that_mixture_meV_per_atom": 7}, "structure": {"cell": {"a": 8.32, "c": 6.015}, "sites": [["Sc", "4d", "1/3", "2/3", 0], ["Sc", "6g", 0.3177, 0, 0.25], ["Mg", "2b", 0, 0, 0], ["Ga", "6g", 0.6516, 0, 0.25]], "relaxed_in": "r²SCAN", "before_relaxation": {"source": "a calculated one from the Open Quantum Materials Database", "space_group": "P6_3/mcm", "cell": {"a": 8.348, "c": 6.012}, "sites": [["Sc", "4d", "1/3", "2/3", 0], ["Sc", "6g", 0.3173, 0, 0.25], ["Mg", "2b", 0, 0, 0], ["Ga", "6g", 0.6506, 0, 0.25]]}}, "notes_on_the_results": {"notes": ["The relaxed crystal is itself among the listed phases, one from OQMD.", "The magnetic order is undecided, since the lowest states are too close to rank with confidence. DFT often gives a metal weak moments that the real one lacks, so this one's may not be real.", "In its magnetic order, a distortion strains the crystal by up to 0.3% and shifts atoms by up to 0.02 Å, which is averaged out in the structure that is given."]}, "run_times": {"relaxation_and_ground_state": ["The learned potential PET-MAD, first guess at the structure, which DFT may not use (18 atoms): 11 s on 4 vCPUs (Intel Xeon).", "r²SCAN single point, 2 runs (18 atoms): 31 s (36 k-points, spin-polarised) and 33 s (175 k-points, light settings) on 4 vCPUs (Intel Xeon).", "r²SCAN single point, 19 runs (spin-polarised): from 9 s (18 atoms, 200 k-points, light settings) to 2.5 min (36 atoms, 144 k-points, light settings) on 16 vCPUs (AMD EPYC), summing to 16 min.", "r²SCAN relaxation, 5 runs (spin-polarised): from 23 s (18 atoms, 150 k-points, 5 steps) to 93 s (36 atoms, 75 k-points, 5 steps) on 16 vCPUs (AMD EPYC), summing to 6.2 min.", "r²SCAN single point with band energies (36 atoms, 144 k-points, bands at 84 k-points, spin-polarised): 3.0 min on 16 vCPUs (AMD EPYC).", "Together these used 7.0 vCPU-hours."]}}